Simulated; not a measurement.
{"material": "amorphous SiO₂/largely crystalline HfO₂ with an oxide layer of 50% Ga and 50% In, at 10.9×10¹⁴ cations/cm²", "family": "thinner and thicker dipole layers between amorphous silica and largely crystalline hafnia", "design": {"dopant": "In", "codopant": "Ga", "share": 50, "cations": 12}, "added_cations_1e14_per_cm2": {"Ga": 5.44, "In": 5.44}, "method": "Learned potentials made this structure. NEP89 quenched the two films, and PET-MAD relaxed them, and then, with every mass set to 25 u, melted the middle of the stack at 5000 K, held it at 3200 K for 4.5 ps, cooled it to 1400 K in 9 ps and then to 100 K, and relaxed it. r²SCAN at 500 eV (PAW, Γ point, dipole correction) then relaxed it for up to 12 steps, towards 0.12 eV/Å. Atoms tagged 0 stayed where the potentials put them, and those tagged 2 moved as one body. The undoped stacks' and crystalline oxides' values were calculated beforehand in the DFT code, with the same PAW files. A threshold shift is the vacuum step of a blank, which is the same stack with a layer of HfO₂, less this stack's. The blank's layer has as many cations as this one. What HSE06 adds to the blank is taken from a blank with eight. No cell was tested for whether bonds still join the silica to the hafnia.", "check_against_measurements": "At this dose the method failed its check. With La, Al and Y, mean shifts from the blank were 0.37 V off, where predicting no shift gives 0.29, though the three came out in the measured order. From the stack with no layer, which wasn't the check's zero, they were 0.20 V off. The measured values were interpolated or scaled from other doses, and the other elements and quantities are unchecked at this one. No measured shift was compared for Ga. No measured shift was compared for In.", "limits": "There is no silicon channel, gate metal or fixed charge, and the layer was put at the interface by hand. The potentials have no explicit long-range electrostatics. PET-MAD's energies favour large dipoles more than r²SCAN's do, so it probably exaggerates differences between layers. The slab's free faces can set its gap. The melt's height is fixed by an assumed volume for each oxide, which the added thickness mostly repeats.", "note": "This is one small glass. Its step scatters from glass to glass by 0.6 to 1.2 V, depending on the layer, so only the mean of many is a prediction. A state's shares are as the DFT code divides it among the atoms, and another division would give other shares.", "zero_of_the_shifts": "The blank only adds HfO₂ to HfO₂, which should shift nothing, yet its vacuum step lies 0.41 ± 0.05 V from that of the stack with no layer, for an unknown cause. So the zero of these shifts is unsure by about that much, and those from the blank were mostly more negative than the measured ones. This layer's mean shift is negative from the blank and positive from the stack with no layer, so the calculation doesn't show which way it moves a threshold.", "threshold_shift_of_all_cells_V": {"mean": -0.045, "standard_error": 0.074, "cells": 126, "mean_from_the_stack_with_no_layer": 0.359}, "r2SCAN": {"vacuum_step_hafnia_less_silica_eV": -0.906, "slab_gap_eV": 2.617, "highest_filled_state_shares": {"Si": 0.0, "O": 0.95, "Hf": 0.04, "Ga": 0.0, "In": 0.01}, "lowest_empty_state_shares": {"Si": 0.03, "O": 0.55, "Hf": 0.02, "Ga": 0.05, "In": 0.34}, "threshold_shift_V": -0.443, "largest_force_left_eV_per_angstrom": 0.549, "dopants": {"Ga": {"effective_coordination_number": 4.34, "oxygen_bond_angstrom": 1.899, "share_of_its_oxygens_on_Si": 0.17, "share_of_its_oxygens_on_Hf": 0.61}, "In": {"effective_coordination_number": 4.57, "oxygen_bond_angstrom": 2.137, "share_of_its_oxygens_on_Si": 0.35, "share_of_its_oxygens_on_Hf": 0.4}}, "Si_O_Si_bridges": 41, "oxygens_on_one_Si": 14, "O_O_bonds": 0}, "structure_from_the_learned_potentials": {"cell_angstrom": [10.5, 10.5, 30.0], "elements": "Si O Si Si Si O O O O Si O O Si O O O O O Si O O Si O O Si Si O Si O Si O O O O Si O O Si O Si O O O Si Si O Si Si Si O Si O O O Si O O O O O O O O Si O O O O O Si O O O Hf Hf Hf Hf Hf Hf O Hf O Hf O O O O O Hf Hf O O O O Hf O O O Hf O O O O O Hf O O O O Hf Hf Hf Hf O O O O O O O O Hf O Hf O O O Hf O O O O Hf O O O O Hf O Hf O O Hf O O Ga O O O O O O In In O Ga O In Ga O O O O O Ga O In Ga Ga In O In O O", "tags": "111101100011101111100011001001100010010001111001001111000110010000110111121221211111212122211222211112121211212212112211112112211122112222221222111111111111111111111111111111", "positions_angstrom": [[8.64, 8.889, 11.71], [7.726, 10.134, 11.254], [6.067, 7.87, 11.711], [2.217, 7.116, 9.524], [8.864, 7.868, 6.411], [0.63, 4.728, 12.214], [1.284, 5.846, 9.923], [5.533, 2.681, 6.748], [7.373, 4.471, 6.108], [2.384, 2.802, 8.964], [2.473, 9.89, 12.608], [9.48, 4.346, 10.314], [5.81, 4.973, 11.79], [10.433, 10.126, 8.639], [4.022, 9.964, 10.278], [8.679, 1.413, 9.74], [8.968, 8.002, 10.381], [3.386, 1.841, 9.776], [7.782, 7.468, 9.416], [9.747, 3.645, 5.46], [7.304, 3.575, 8.553], [9.928, 2.061, 5.84], [2.54, 7.96, 10.886], [9.429, 9.082, 15.348], [4.35, 5.27, 8.868], [6.373, 3.944, 7.259], [10.02, 9.203, 12.388], [0.784, 9.171, 7.627], [3.167, 4.187, 8.749], [2.645, 4.093, 16.908], [9.195, 3.442, 17.498], [6.188, 0.344, 5.73], [8.029, 0.079, 7.575], [1.421, 7.861, 8.313], [0.584, 4.542, 10.596], [2.064, 2.247, 7.501], [4.922, 0.519, 8.082], [8.468, 1.949, 13.466], [10.311, 8.581, 6.49], [8.949, 4.845, 6.241], [3.718, 6.763, 8.948], [3.989, 3.783, 17.735], [7.457, 8.069, 12.558], [8.477, 4.591, 9.074], [4.599, 0.81, 9.62], [1.906, 10.106, 6.944], [2.13, 1.106, 6.367], [7.484, 1.145, 10.802], [5.07, 1.144, 6.582], [5.334, 5.141, 7.6], [3.387, 9.182, 11.52], [4.876, 8.882, 12.354], [5.973, 1.321, 10.286], [7.624, 5.888, 9.461], [7.746, 10.481, 5.969], [3.649, 1.097, 5.784], [9.071, 6.394, 5.736], [5.188, 4.81, 10.254], [9.928, 2.563, 13.18], [9.815, 1.931, 7.469], [0.899, 1.515, 5.369], [7.776, 2.948, 14.551], [9.45, 4.824, 7.798], [9.256, 0.728, 8.408], [8.181, 7.773, 7.896], [7.981, 8.925, 5.53], [5.056, 4.132, 12.938], [7.625, 2.098, 12.085], [8.751, 1.072, 5.252], [8.278, 10.224, 15.391], [6.384, 8.018, 10.112], [1.175, 3.165, 9.966], [1.742, 5.899, 20.952], [6.97, 9.143, 24.319], [4.908, 7.651, 19.426], [8.72, 6.559, 23.22], [5.218, 1.307, 23.217], [3.625, 0.037, 20.312], [5.218, 6.556, 23.221], [5.008, 3.972, 20.438], [8.761, 2.346, 19.456], [3.513, 6.138, 19.092], [5.044, 2.464, 18.884], [6.55, 4.767, 16.266], [1.717, 10.438, 24.688], [8.657, 6.35, 21.098], [10.473, 5.15, 22.74], [5.656, 6.894, 15.104], [10.47, 9.146, 24.319], [1.718, 6.557, 23.224], [10.466, 10.4, 22.735], [1.636, 0.618, 20.971], [8.234, 0.824, 16.566], [3.467, 10.395, 22.733], [10.47, 3.893, 24.321], [6.97, 2.42, 22.929], [1.717, 2.744, 24.745], [5.307, 1.158, 21.072], [7.435, 2.994, 16.551], [1.124, 0.192, 14.9], [5.458, 9.176, 20.542], [8.72, 7.994, 24.746], [4.776, 0.37, 18.616], [5.218, 10.436, 24.69], [6.817, 4.945, 20.503], [10.47, 7.676, 22.929], [1.514, 5.226, 17.414], [1.164, 8.04, 17.331], [8.717, 10.436, 24.694], [1.668, 7.097, 19.065], [8.72, 1.308, 23.219], [3.47, 9.143, 24.318], [10.296, 10.252, 20.642], [1.719, 7.997, 24.748], [3.063, 8.54, 19.76], [8.41, 9.189, 20.679], [6.971, 10.393, 22.734], [3.468, 7.669, 22.932], [5.224, 6.389, 21.116], [8.829, 1.202, 21.164], [6.904, 6.44, 19.062], [6.462, 10.294, 17.62], [10.469, 2.428, 22.926], [1.48, 1.864, 18.765], [10.244, 6.121, 19.062], [6.97, 7.67, 22.93], [8.716, 5.186, 24.691], [8.797, 7.669, 19.468], [6.966, 3.413, 18.891], [10.164, 0.875, 18.958], [5.219, 2.744, 24.744], [3.465, 5.143, 22.738], [10.3, 4.95, 20.685], [0.293, 3.264, 19.774], [6.967, 5.144, 22.736], [3.468, 2.42, 22.93], [5.217, 5.185, 24.693], [3.468, 3.892, 24.321], [8.721, 2.744, 24.747], [1.716, 1.309, 23.216], [8.541, 3.863, 20.803], [5.219, 7.995, 24.744], [6.969, 3.892, 24.319], [1.719, 5.187, 24.7], [9.166, 6.378, 16.572], [0.399, 9.288, 13.92], [2.817, 2.299, 13.451], [5.342, 6.518, 12.102], [5.908, 1.828, 17.001], [7.426, 4.976, 12.07], [0.235, 8.43, 19.901], [6.768, 9.59, 15.535], [1.398, 3.582, 13.943], [5.104, 8.744, 14.618], [1.703, 2.746, 16.958], [3.653, 5.215, 20.776], [3.739, 10.119, 15.194], [6.952, 6.884, 16.868], [10.239, 4.807, 16.798], [3.046, 4.488, 15.358], [1.146, 7.825, 14.682], [5.391, 8.365, 17.596], [7.326, 0.762, 19.174], [2.204, 0.091, 18.293], [6.867, 10.386, 20.824], [8.429, 0.414, 13.932], [5.03, 4.894, 14.809], [10.416, 7.586, 16.012], [2.681, 0.632, 13.959], [2.126, 9.694, 16.513], [7.956, 8.634, 17.896], [9.125, 4.587, 13.097], [10.392, 4.65, 14.895], [3.206, 2.104, 19.724]]}, "structure_after_r2SCAN": {"cell_angstrom": [10.5, 10.5, 30.0], "elements": "Si O Si Si Si O O O O Si O O Si O O O O O Si O O Si O O Si Si O Si O Si O O O O Si O O Si O Si O O O Si Si O Si Si Si O Si O O O Si O O O O O O O O Si O O O O O Si O O O Hf Hf Hf Hf Hf Hf O Hf O Hf O O O O O Hf Hf O O O O Hf O O O Hf O O O O O Hf O O O O Hf Hf Hf Hf O O O O O O O O Hf O Hf O O O Hf O O O O Hf O O O O Hf O Hf O O Hf O O Ga O O O O O O In In O Ga O In Ga O O O O O Ga O In Ga Ga In O In O O", "tags": "111101100011101111100011001001100010010001111001001111000110010000110111121221211111212122211222211112121211212212112211112112211122112222221222111111111111111111111111111111", "positions_angstrom": [[8.556, 8.953, 11.635], [7.514, 10.072, 11.111], [6.078, 7.783, 11.616], [2.199, 7.091, 9.533], [8.864, 7.868, 6.411], [0.497, 4.522, 12.327], [1.294, 5.825, 10.057], [5.533, 2.681, 6.748], [7.373, 4.471, 6.108], [2.384, 2.802, 8.964], [2.671, 9.821, 12.702], [9.472, 4.299, 10.328], [5.642, 4.895, 11.785], [10.433, 10.126, 8.639], [3.979, 9.96, 10.184], [8.67, 1.384, 9.757], [8.989, 8.058, 10.344], [3.348, 1.834, 9.791], [7.816, 7.441, 9.404], [9.747, 3.645, 5.46], [7.304, 3.575, 8.553], [9.928, 2.061, 5.84], [2.506, 7.979, 10.868], [8.845, 8.948, 15.509], [4.35, 5.27, 8.868], [6.373, 3.944, 7.259], [9.82, 9.559, 12.373], [0.784, 9.171, 7.627], [3.167, 4.187, 8.749], [1.832, 3.763, 16.904], [8.233, 3.082, 17.4], [6.188, 0.344, 5.73], [8.029, 0.079, 7.575], [1.421, 7.861, 8.313], [0.563, 4.484, 10.695], [2.064, 2.247, 7.501], [4.922, 0.519, 8.082], [8.0, 1.881, 13.582], [10.311, 8.581, 6.49], [8.949, 4.845, 6.241], [3.718, 6.763, 8.948], [3.136, 3.344, 17.695], [7.46, 7.996, 12.461], [8.497, 4.56, 9.082], [4.568, 0.828, 9.596], [1.906, 10.106, 6.944], [2.13, 1.106, 6.367], [7.409, 1.126, 10.754], [5.07, 1.144, 6.582], [5.334, 5.141, 7.6], [3.397, 9.191, 11.446], [4.906, 8.836, 12.183], [5.927, 1.4, 10.205], [7.688, 5.868, 9.505], [7.746, 10.481, 5.969], [3.649, 1.097, 5.784], [9.071, 6.394, 5.736], [5.183, 4.793, 10.208], [9.459, 2.542, 13.433], [9.815, 1.931, 7.469], [0.899, 1.515, 5.369], [7.081, 2.728, 14.581], [9.45, 4.824, 7.798], [9.256, 0.728, 8.408], [8.181, 7.773, 7.896], [7.981, 8.925, 5.53], [4.672, 4.037, 12.738], [7.438, 2.0, 12.083], [8.751, 1.072, 5.252], [7.618, 10.005, 15.39], [6.372, 7.93, 10.024], [1.183, 3.162, 9.98], [0.69, 5.418, 20.685], [5.914, 8.62, 24.049], [3.934, 7.167, 19.196], [7.664, 6.036, 22.95], [4.161, 0.784, 22.947], [2.497, -0.45, 20.073], [4.161, 6.034, 22.951], [4.028, 3.456, 20.292], [7.722, 1.828, 19.231], [2.573, 5.659, 18.904], [4.088, 1.904, 18.791], [5.55, 4.447, 16.162], [0.66, 9.915, 24.418], [7.633, 5.85, 20.791], [9.416, 4.627, 22.47], [4.776, 6.575, 14.852], [9.413, 8.623, 24.05], [0.661, 6.034, 22.954], [9.409, 9.877, 22.465], [0.579, 0.111, 20.788], [7.272, 0.544, 16.574], [2.41, 9.872, 22.463], [9.413, 3.37, 24.051], [5.913, 1.897, 22.659], [0.66, 2.221, 24.475], [4.202, 0.671, 20.779], [6.428, 2.686, 16.47], [0.921, -0.591, 15.019], [4.364, 8.698, 20.334], [7.664, 7.472, 24.477], [3.614, -0.157, 18.276], [4.161, 9.913, 24.42], [5.821, 4.466, 20.263], [9.413, 7.153, 22.659], [0.651, 4.749, 17.533], [0.552, 7.441, 16.904], [7.66, 9.913, 24.424], [0.702, 6.562, 18.769], [7.663, 0.785, 22.949], [2.413, 8.62, 24.048], [9.281, 9.73, 20.34], [0.662, 7.474, 24.478], [2.052, 8.045, 19.425], [7.376, 8.677, 20.376], [5.914, 9.87, 22.464], [2.411, 7.146, 22.662], [4.222, 5.893, 20.87], [7.778, 0.646, 20.891], [5.85, 6.002, 18.817], [5.352, 9.915, 17.272], [9.412, 1.905, 22.656], [0.454, 1.429, 18.447], [9.206, 5.538, 18.751], [5.913, 7.147, 22.66], [7.659, 4.663, 24.421], [7.739, 7.178, 19.145], [5.964, 2.98, 18.678], [9.132, 0.411, 18.717], [4.162, 2.221, 24.474], [2.408, 4.62, 22.468], [9.279, 4.42, 20.445], [-0.684, 2.738, 19.587], [5.91, 4.621, 22.466], [2.411, 1.898, 22.66], [4.16, 4.662, 24.424], [2.411, 3.369, 24.051], [7.664, 2.221, 24.477], [0.659, 0.786, 22.946], [7.528, 3.34, 20.589], [4.162, 7.472, 24.474], [5.912, 3.369, 24.049], [0.662, 4.664, 24.43], [8.163, 6.177, 16.577], [-0.308, 8.96, 14.043], [2.325, 2.042, 13.908], [5.293, 6.48, 12.067], [4.899, 1.443, 16.805], [7.233, 4.799, 12.1], [-0.825, 7.921, 19.474], [6.17, 9.226, 15.278], [0.777, 3.246, 14.25], [4.532, 8.462, 14.264], [0.895, 2.396, 16.69], [2.652, 4.69, 20.534], [3.521, 9.857, 15.406], [5.924, 6.532, 16.634], [9.255, 4.572, 16.983], [2.242, 4.39, 15.429], [-0.423, 7.113, 14.046], [4.178, 7.948, 17.298], [6.102, 0.351, 18.958], [1.088, -0.417, 18.26], [5.817, 9.849, 20.555], [7.995, 0.315, 14.025], [4.155, 4.56, 14.608], [9.538, 7.122, 15.786], [2.332, 0.319, 14.212], [2.048, 9.057, 16.774], [6.72, 8.274, 17.74], [8.956, 4.744, 13.155], [9.777, 4.584, 15.105], [2.139, 1.631, 19.466]]}, "run_times": ["melt and quench of 2 cells with the learned potential PET-MAD, 64 runs (174 atoms): 2,272 to 5,808 s each on 4 vCPUs (AMD EPYC, Intel Xeon).", "r²SCAN relaxation, 127 runs (174 atoms): 98 to 1,355 s each on 16 vCPUs (AMD EPYC, Intel Xeon).", "HSE06 single point, 4 runs (174 atoms): 565 to 763 s each on 16 vCPUs (AMD EPYC)."]}